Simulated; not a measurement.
{"formula": "BiCuOSe", "space_group": "P4/nmm", "property": "an insulator's quasiparticle gap, with spin–orbit coupling", "method": {"name": "G₀W₀ with spin–orbit coupling, starting from the crystal as relaxed in r²SCAN", "program": "dft", "run_in": "G₀W₀ with spin–orbit coupling", "as_run": ["G₀W₀ from r²SCAN, by the DFT code, on the structure that r²SCAN relaxed in the DFT code, with the screening's full dependence on frequency and without phonons. Each band edge is then moved as spin–orbit coupling moves it in r²SCAN."], "by_quantity": ["band gap, least direct gap: G₀W₀ from r²SCAN, plus r²SCAN's shift by spin–orbit coupling"], "in_general": "One step of many-body perturbation theory corrects the band edges, usually r²SCAN's. With elements beyond Ni, each then moves as spin–orbit coupling moves it in r²SCAN. Excitons and phonons are left out. On 23 heavy-atom crystals it missed measured gaps by 0.2 eV on average and 0.9 at worst, mostly too wide. Beyond those, CsF's was 0.8 too narrow. Those tests extrapolated the basis, where this calculation takes the DFT code's correction for it, and their errors needn't hold where compact d or f levels form a band edge. The DFT code calculates the quasiparticle levels, and r²SCAN's with and without the coupling. Our own scripts extrapolate the first in k-points, apply the DFT code's correction for the incomplete basis, interpolate them onto the crystal's denser bands, and add the coupling's effect.", "caveats": ["No parameter was fitted to measurement, but r²SCAN is G₀W₀'s usual start here because it came nearest to measured gaps in tests, which may have included this crystal."]}, "notes": ["G₀W₀ from r²SCAN, by the DFT code, on the structure that r²SCAN relaxed in the DFT code, with the screening's full dependence on frequency and without phonons. Each band edge is then moved as spin–orbit coupling moves it in r²SCAN."], "caution": "Some of these results are doubtful; see the notes after them.", "values": {"band_gap_by_G₀W₀_plus_r²SCAN's_shift_by_spin–orbit_coupling_in_eV": 0.7, "least_direct_gap_by_G₀W₀_plus_r²SCAN's_shift_by_spin–orbit_coupling_in_eV": 0.7, "excess_of_the_least_direct_gap_over_the_band_gap_by_G₀W₀_plus_r²SCAN's_shift_by_spin–orbit_coupling_in_eV": 0}, "structure": {"origin_choice": 2, "cell": {"a": 3.916, "c": 9.035}, "sites": [["Bi", "2c", 0.25, 0.25, 0.3612], ["Cu", "2a", 0.75, 0.25, 0], ["O", "2b", 0.75, 0.25, 0.5], ["Se", "2c", 0.25, 0.25, 0.8276]], "relaxed_in": "r²SCAN", "starting_structure": "a calculated one from the Materials Project"}, "notes_on_the_results": {"notes": ["Band gap in G₀W₀, with spin–orbit coupling: 0.70 eV, direct, at Z. Other k-points, in another valley or along a flat band, lie so near an edge in energy that whether the gap is direct is too close to tell. Taken at face value, the valence band is 0.01 eV lower at a point near k = (0.19, 0.17, 0.01) than at Z. Here k is in the reciprocal axes of the conventional cell. Without the coupling the band gap is 1.06 eV, and indirect. The steps and the error that follow are of that gap.", "In r²SCAN, G₀W₀'s two edge states lie 0.56 eV apart. With bare exact exchange in place of r²SCAN's exchange and correlation they would lie 8.2 eV apart, so screening takes back 7.2 eV. The quasiparticles' weights Z are 0.72 at the top and 0.80 at the bottom.", "Convergence: 128 k-points, with the screening and the empty bands cut off at 100 eV, give an unconverged 0.64 eV between the final edge states. Extrapolating the mesh, from 36 and 128 points, changes that by 0.00 eV. The DFT code's own correction for the incomplete basis, taken from two further runs on that finer mesh, one without it and one with it and with the program's own choice of bands and screening cutoff, changes those states' separation by +0.42 eV. An edge lies between the mesh's points, where the correction is interpolated. The numerical error is about ±0.25 eV, mostly from the basis. That error's share from the basis isn't measured for this crystal, but is taken as 40% of the correction, and at least 0.25 eV.", "The compact d levels of Cu converge very slowly with the basis in GW, so where they form a band edge, the gap rests on the DFT code's correction for that basis, and may be off by a few tenths of an eV. With the coupling, r²SCAN's least direct gap is 0.21 eV. Its bands are taken not to be inverted, since the states on the gap's two sides don't exchange their weights on the elements."], "on_the_method": {"caveats": ["The compact d levels of Cu converge very slowly with the basis in GW, so where they form a band edge, the gap rests on the DFT code's correction for that basis, and may be off by a few tenths of an eV.", "An edge lies between the mesh's points, where the correction is interpolated. The numerical error is about ±0.25 eV, mostly from the basis. That error's share from the basis isn't measured for this crystal, but is taken as 40% of the correction, and at least 0.25 eV."], "uncertainty_of_the_calculation": {"band gap": "0.25 eV"}}}, "run_times": {"this_calculation": ["G₀W₀@r²SCAN quasiparticle energies with their ground state (8 atoms, 36 k-points, 371 bands, 100 eV screening cutoff): 25 s on 4 vCPUs (AMD EPYC).", "G₀W₀@r²SCAN quasiparticle energies with their ground state (8 atoms, 128 k-points, 371 bands, 100 eV screening cutoff): 20 s on 16 vCPUs (AMD EPYC).", "G₀W₀@r²SCAN quasiparticle energies without the basis correction, with their ground state (8 atoms, 128 k-points, 371 bands, 100 eV screening cutoff): 32 s on 16 vCPUs (AMD EPYC).", "G₀W₀@r²SCAN quasiparticle energies with the basis correction, with their ground state (8 atoms, 128 k-points, 256 bands, 100 eV screening cutoff): 35 s on 16 vCPUs (AMD EPYC).", "r²SCAN single point with band energies, 3 runs (8 atoms): from 6 s (192 k-points, bands at 25 k-points) to 9 s (192 k-points, bands at 1 k-point) on 4 vCPUs (AMD EPYC), summing to 22 s.", "r²SCAN+SOC single point with band energies (8 atoms, 100 k-points, with a search for the band edges over many further k-points): 18 s on 16 vCPUs (AMD EPYC).", "r²SCAN+SOC single point with band energies (8 atoms, 100 k-points, bands at 9 k-points): 13 s on 4 vCPUs (AMD EPYC).", "Together these used 32 vCPU-minutes."]}}